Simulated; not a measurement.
{"formula": "Nb3WB4", "space_group": "Pm", "property": "optical response and colour of a metal", "method": {"name": "r²SCAN", "program": "dft", "known_error": "In our tests on 21 metals, its reflectance near 633 nm missed the measured one by 4 percentage points in the median, but by 19 to 28 in copper, TiN and AuAl₂, and in an earlier test by 38 in VN."}, "notes": ["The spectrum is that of independent particles, without local fields or spin–orbit coupling. The free electrons' damping isn't calculated, but taken as 0.1 eV. The transitions between bands are smeared by 0.1 eV, and their lifetimes, which would smooth peaks and dips, are left out.", "A reflectance is a flat surface's at normal incidence, and the colour is that of its mirror reflection in daylight. They and ε are means over polarisations. The film is free-standing and has that mean ε, and the sunlight is AM1.5G. The sphere is far smaller than the wavelength, and a value for a range is a mean over photon energy.", "The lowest plasmon is taken as the first energy at which ε₁ rises through zero with an ε₂ under 2, or under 5 if that zero is sharp. The strongest peak of energy loss can lie far higher. Over 8 eV ε₁ often grazes zero, so the plasmon can be many eV wide, and another zero could have counted. Its energy hasn't been tested against measurement."], "structure": {"cell": {"a": 4.642, "b": 3.156, "c": 6.072, "beta": 90.57}, "sites": [["Nb", "1a", 0, 0, 0], ["Nb", "1a", 0.2557, 0, 0.497], ["Nb", "1b", 0.5004, 0.5, 0.8477], ["W", "1b", 0.755, 0.5, 0.3482], ["B", "1a", 0.4842, 0, 0.1427], ["B", "1a", 0.7746, 0, 0.6352], ["B", "1b", 0.2801, 0.5, 0.2072], ["B", "1b", 0.9775, 0.5, 0.7025]], "relaxed_in": "r²SCAN", "starting_structure": "a guess, made by putting other elements into another crystal's structure, and relaxing or resizing it with learned potentials"}, "values": {"unscreened_plasma_energy_of_free_electrons_eV": 5.23, "least_unscreened_plasma_energy_over_polarisations_eV": 4.52, "polarisation_of_plasmon_and_onset": "in the direction in which the crystal conducts best", "lowest_plasmon_eV": 23.53, "interband_onset_eV": null, "reflectance_percent": {"450 nm": 49, "550 nm": 51, "633 nm": 52, "650 nm": 52}, "permittivity_at_633_nm": {"ε1": 2.9, "ε2": 21}, "interband_ε2": {"0.5 eV": 44, "0.75 eV": 44, "1 eV": 32, "1.25 eV": 27, "1.5 eV": 23, "2 eV": 20, "3 eV": 15, "5 eV": 13}, "colour_CIELAB": {"L*": 77, "a*": 0, "b*": 2, "C*": 2}, "sunlight_absorbed_by_an_opaque_piece_percent": 42, "daylight_through_a_10_nm_film_percent": 23, "width_of_hyperbolic_range_eV": 0.0, "absorption_of_a_small_sphere_in_water_um2_per_um3": {"400 to 700 nm": 13, "700 to 1350 nm": 5.3}, "mean_interband_ε2_from_800_to_2500_nm": 34}, "ground_state": {"method": "r²SCAN", "program": "dft", "energy_above_hull_meV_per_atom": 0, "magnetic_order": "none"}, "notes_on_the_results": {"notes": ["The free electrons' plasma energy is 5.23 eV (6.0 perpendicular to the bc plane, 5.1 along c and 4.5 along b). The plasmon is given for light polarised in the direction in which the crystal conducts best. That polarisation's ε₁ first rises through zero at 1.77 eV, but with an ε₂ of 18 that is too damped to count as a plasmon. The lowest zero that is sharp, or has little loss, is the plasmon at 23.53 eV.", "For light polarised in the direction in which the crystal conducts best, the ε₂ of the transitions between bands is already over 1 at 0.3 eV, the lowest energy that is looked at, so no onset is given. A clear window, in which it stays under 1 just above the plasmon, is looked for only where the plasmon lies under 5 eV.", "At 633 nm, depending on the polarisation, the reflectance runs from 50 to 54%, a contrast of 4 points.", "The absorption of a small sphere of it in water has no strong, clear peak between 0.5 and 5 eV, but rises to 37 μm² per μm³ by 5 eV. The sphere's plasmon needs ε₁ near −3.5 and a small ε₂.", "From 5.21 eV to 6.33 eV, ε₁ is negative for one polarisation and positive for another, and that is the widest of several such stretches. But to count as hyperbolic it has to be larger in size than ε₂ in both, and no such range is 0.05 eV wide. Within that stretch it comes nearest at 5.44 eV, where ε is −0.89 + 12i nearly perpendicular to the ab plane and 2.2 + 12i along b."]}, "run_times": {"this_property": ["r²SCAN single point with independent-particle optics (8 atoms, 700 k-points, 350-point k-mesh for the optics, 85 bands, k·p interpolation between the k-points): 75 s on 4 vCPUs (AMD EPYC)."]}}